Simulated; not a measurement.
{"formula": "EuCo9Si2", "space_group": "I4_1/amd", "property": "magnetic ground state among collinear orders", "method": {"name": "r²SCAN", "program": "dft", "known_error": "On metals of V to Ni other than oxides and halides in our tests, it told rightly whether a magnet has a net moment or is an antiferromagnet in 82 of 96, made strong magnets' net moments 14% too large on average, and gave moments to 13 of 22 that have no magnetic order. Its competing phases and elements may have used any of our builds. Put on one zero, their energies agreed within 0.13 meV per atom in nine of ten, but about one magnetic run in fifty ended in another state."}, "notes": ["The moments are spins alone, and a site's is that within a sphere whose radius is about 0.4 of its atom's shortest bond.", "A label such as Co1 counts that element's sites, in the structure's order.", "Moments that are too large can reverse the polarisation's sign, as they do in iron.", "r²SCAN puts Eu's filled 4f levels too high, which narrows the gap of a compound of divalent Eu or closes it, and its volume can be 5% too small. It also binds trivalent Eu too weakly, by about 0.6 eV for each Eu atom beyond its usual error, in our test against measurement. r²SCAN puts the magnetic metals Cr, Fe and Co too low in energy beside many of their compounds, so one that has been made can seem unstable, most of all where that element is among its competing phases.", "In our tests r²SCAN made most magnetic metals' net moments too large, a few by over half. A weak moment can be several times too large, and even a large one may not be real."], "caution": "Some of these results are doubtful; see the notes after them.", "values": {"magnetic_order": "ferrimagnetic", "kind_of_order_is_decided_in_this_method": true, "net_moment_μB_per_formula_unit": 5.91, "magnetisation_T": 0.46, "site_moments_μB": {"Eu": -6.72, "Co1": 1.55, "Co2": 1.59, "Si": -0.08}, "spin_polarisation_at_fermi_level_percent": -50, "list_of_orders": [{"order": "the ground state's order (spins opposed in none of the Co2–Co2 pairs at 2.37 Å, none at 2.44 Å, none of the Eu–Eu pairs at 5.09 Å and all of the Co2–Eu pairs at 3.05 Å)", "energy_meV_per_magnetic_atom": -38}, {"order": "spins opposed in none of the Co2–Co2 pairs at 2.37 Å, none at 2.44 Å, all of the Eu–Eu pairs at 5.09 Å and half of the Co2–Eu pairs at 3.05 Å", "energy_meV_per_magnetic_atom": -21}, {"order": "parallel spins", "energy_meV_per_magnetic_atom": -3.4}, {"order": "spins opposed in all of the Co2–Co2 pairs at 2.37 Å, none at 2.44 Å, all of the Eu–Eu pairs at 5.09 Å and half of the Co2–Eu pairs at 3.05 Å", "energy_meV_per_magnetic_atom": 88}]}, "structure": {"origin_choice": 2, "cell": {"a": 9.569, "c": 6.486}, "sites": [["Eu", "4a", 0, 0.75, 0.125], ["Co", "4b", 0, 0.25, 0.375], ["Co", "32i", 0.1227, 0.0421, 0.1921], ["Si", "8d", 0, 0, 0.5]], "relaxed_in": "r²SCAN", "starting_structure": "a calculated one from the Materials Project"}, "ground_state": {"method": "r²SCAN", "program": "dft", "energy_above_hull_meV_per_atom": 95}, "notes_on_the_results": {"notes": ["By their coarse meshes of k-points, the list's energies can be several meV off.", "The polarisation is averaged over about 0.1 eV, and is negative since it favours the minority spin.", "Spins are parallel out to 2.64 Å, and opposed in all of the Co2–Eu pairs at 3.06 Å and in all at 3.09 Å.", "This is the lowest state found from 80 collinear starts. The list's distances and energies, per Eu or Co atom, are from rougher runs with fewer k-points, on the structure relaxed from parallel spins. With the two compared states relaxed and with the full k-points, this state lies 42 meV per Eu or Co atom below the state that is the list's zero. The list leaves out further states, from +24 up."]}}